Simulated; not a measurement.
{"formula": "RuPt2", "space_group": "I4/mmm", "property": "orbital make-up of the electronic states", "method": {"name": "r²SCAN, with Löwdin's projections of the states", "program": "our DFT code", "known_error": "In our tests on 61 crystals, our DFT code and VASP agreed within 0.05 eV on a centre and 1 point on a share nine times in ten, but another choice of orbitals often changes a share by 10 to 60% of itself, and typically moves a centre by 0.1 eV, or by 0.3 for an early metal's d and 0.7 for a metal's p."}, "notes": ["Our DFT code projects the states on free atoms' orbitals, made orthogonal by Löwdin's method, and our own script averages over energy, so counts and shares are approximate.", "A shell's centre is the mean energy of the middle 80% of its filled states, over all its element's atoms, and its marks are the means around their 10% and 90% points. Its count includes its share of the bonds, so a formally empty shell has one too.", "Energies are from the Fermi level, and states are counted down to −12 eV. A shell may have gaps between its marks, so its centre is a mean and needn't be a level. Weight in a distant band can pull a mark far out, and the centre too.", "Densities of states are of both spins, and are converged to about 5%, except beside narrow peaks and in dips. Those at the Fermi level are averaged over about 0.1 eV, so beside a steep edge they take in its tail.", "The rest of the states lies in shells that aren't named, such as most elements' outer s, or in no orbital, as between the atoms. Most metals' empty p shells aren't projected on, so their neighbours' counts and shares take in part of that weight.", "These states are calculated without spin–orbit coupling, which would split Pt 5d.", "The remaining notes are on the crystal's structure and ground state.", "The magnetic orders were compared without spin–orbit coupling, which is strong on Ru, and can change which is lowest."], "caution": "The crystal's structure or ground state is in some doubt; see the notes after the results.", "structure": {"cell": {"a": 2.734, "c": 11.803}, "sites": [["Ru", "2a", 0, 0, 0], ["Pt", "4e", 0, 0, 0.3398]], "relaxed_in": "r²SCAN", "starting_structure": "a calculated one from the Alexandria database"}, "values": {"filled_shells": {"Ru 4d": {"electrons_per_atom": 7.2, "centre_eV": -3.17, "lower_mark_eV": -6.2, "upper_mark_eV": -0.5}, "Pt 5d": {"electrons_per_atom": 8.9, "centre_eV": -3.97, "lower_mark_eV": -6.5, "upper_mark_eV": -1.2}}, "states_at_the_fermi_level_per_eV_per_atom": 1.24, "mean_states_per_eV_per_atom_in_ranges_from_the_fermi_level": {"−1.5 to 0 eV": 0.92, "−0.3 to 0 eV": 1.05, "0 to 0.3 eV": 1.53, "0 to 1.5 eV": 0.94}, "shares_at_the_fermi_level_percent": {"Pt 5d": 48, "Ru 4d": 48, "the rest": 4}, "states_at_the_fermi_level_per_eV_per_atom_of_its_element": {"Ru 4d": 1.79, "Pt 5d": 0.9}}, "ground_state": {"method": "r²SCAN", "program": "our DFT code", "energy_above_hull_meV_per_atom": 28, "magnetic_order": "antiferromagnetic", "kind_of_order_is_decided_in_this_method": false}, "notes_on_the_results": {"notes": ["Within 1.5 eV of the Fermi level the density of states, per eV and atom and averaged over about 0.1 eV, is highest (1.85) at +0.30 eV. It stays above half of that from −0.28 to +0.78 eV. Within 1.5 eV of the Fermi level it is lowest (0.31) at the upper end of that range.", "The remaining notes are on the crystal's structure and ground state.", "The magnetic order is undecided, since the lowest states are too close to rank with confidence. DFT often gives a metal weak moments that the real one lacks, so this one's may not be real.", "Spin–orbit coupling takes the ground state's largest spin moment from 0.37 to 0.25 μB."]}, "run_times": {"this_property": ["Our DFT code, r²SCAN single point with density of states, 2 runs (6 atoms, 3,456-point k-mesh for the density of states, spin-polarised): 16 s (507 k-points) and 37 s (2,000 k-points) on 16 vCPUs (Intel Xeon)."]}}